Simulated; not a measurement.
{"defect": "interstitial H", "place": "1.1 Å into the GaAs from interface 1, the upper As-terminated (001) face of GaAs under Al₂O₃", "stack": "Al₂O₃ on As-terminated GaAs(001)", "series": ["interstitial H in a stack of Al₂O₃ on As-terminated GaAs(001), by its depth at interface 1, the upper As-terminated (001) face of GaAs under Al₂O₃"], "model": "The clean cell has 242 atoms and is 11.3 × 11.3 Å in the plane. It repeats 19 Å of GaAs and 12 Å of amorphous Al₂O₃, with no vacuum. The cell is a periodic stack of 19 Å of GaAs(001), at its own r²SCAN lattice in the plane, and 12 Å of amorphous Al₂O₃, of about 3.1 g/cm³. The channel's two faces have 12 As–Al and 4 As–H bonds, and 4 As–As between their own atoms. The film has just enough oxygen to close every shell. The learned potentials NEP89 and PET-MAD melted the film and cooled it over about 110 ps, with restraints that kept the faces' chosen bonds, the layers and a small dipole, and kept it from crystallising. It was chosen from several such quenches for a clean gap and a weak field in the channel, in r²SCAN. r²SCAN made and undid 24 defects in it, to let it settle, and relaxed its atoms and its period. A real interface has many local structures, and this is only one model. Its faces' As was allowed to bond to the film's metal but not to O, which sets a large dipole. Eight As atoms there are threefold. In HSE06 the film's bands, and probably its defects' levels with them, lie 1.0 eV lower against the channel than on a cation-terminated (001) face, and the barrier for electrons is 0.4 eV in place of 1.4. Measured barriers are nearer the latter.", "method": "Plane-wave PAW DFT in our DFT code, with waves that fade out about a cutoff of 510 eV and end at 561, the one k-point (¼, ¼, ¼) and 0.01 eV of Gaussian smearing. The meta-GGA r²SCAN and the screened hybrid HSE06 each relaxed all the atoms, at a fixed lattice. The learned potential PET-MAD, which knows no charge, relaxed 66 starts near this site and proposed 16 forms. Rough neutral single points, and then the relaxed states' orbitals, suggested which charges could be stable with the Fermi level between about -1.6 and 1.5 eV on HSE06's scale below. No charge past ±4 was tried, nor past ±2 in a cell that differs from the clean one only by an O atom or an added H. r²SCAN relaxed the likeliest forms, and some that were built by rule, with the charge +1 or 0. In each charge that it held, it also relaxed any new form among the lowest two that another learned potential found from those forms and 32 or more distortions. That search had two rounds, whose starts and forms are counted together, repeats included. The second had more and other distortions, and handed up to twice as many forms to r²SCAN. HSE06 relaxed the lowest of them and further starts, with the charge +1 or 0. Each charge's lowest state was then solved again, in every functional, with a free spin and a search for lower electronic states. A charge counts only if it stays at the defect. Its periodic images are removed by this study's own solution of Komsa and Pasquarello's model, with a Gaussian charge and a fitted dipole between layers of calculated permittivity, lined up at the far atoms. As a check, HSE06 relaxed each state again in a cell of twice the area, without that search. A layer's band edges are calculated apart, in the same functional on a k-mesh, and lined up by the potential at its inner atoms. They are the bulk material's, and lack a thin layer's confinement, though a monolayer's are those of the lone sheet. A crystal's have r²SCAN's shift from spin–orbit coupling, which nothing else has, and a glass's lie in the tails of its bands. No energy has vibrations or temperature.", "known_errors": "Against 10 measured levels of dangling bonds at Si and SiC under SiO₂, HSE06 was 0.58 eV off on average (28% of the gap). That failed our check, as it did no better between like cases than predicting no change. On Si its +1/0 levels were on average 0.31 eV too low (28%), and its 0/−1 levels 0.13 eV too high (12%). On SiC those of a C adatom over a second-layer C, which may not be the measured centre, were 2.01 eV too high (62%). Against 46 measured levels of main-group defects in bulk crystals, placed in the middle of such stacks' channels, HSE06 gave a value for 43, and was 0.13 eV off on average (7% of the gap). That missed our marks, but beat predicting no change between like cases. Against 24 measured levels of transition metals placed likewise, HSE06 was 0.18 eV off on average (13% of the gap). That passed our check. Against 9 measured levels in insulators, which are less surely assigned, HSE06 gave a value for 7, and was 0.54 eV off on average (8% of the insulator's calculated gap), mostly too low. That missed our marks, but beat predicting no change between like cases. Against 36 measured valence offsets at insulators, HSE06 was 0.73 eV off on average (36% of their size), mostly too low. That missed our marks, but beat predicting no change between like cases. HSE06's isotropic hyperfine couplings were a median of 22% from 9 measured ones. That missed our marks, but beat predicting no change between like cases. This stack's HSE06 barrier for holes from GaAs into amorphous Al₂O₃, as a mean over its interfaces, is 1.01 eV (36%) over the median of 3 laboratories' measurements, which span 0.7 eV. This stack's HSE06 barrier for electrons from the valence edge of GaAs into amorphous Al₂O₃, as a mean over its interfaces, is 1.87 eV (54%) under the median of 2 laboratories' measurements. A 4×4 k-mesh moved r²SCAN's formation energies of seven defects by up to 0.03 eV (about 1%) in a stack on Si that is 12 Å wide, and a Si vacancy's by 0.18 eV (about 5%) in one of 11 Å. The search for forms had one round unless the method says two, and it can miss a lower one, above all in a glass. After one round, a harder search put some charge over 0.1 eV lower in r²SCAN in 18 of 70 random defects, by 0.55 eV on average (19% of those formation energies) and up to 1.3. After two, a third round did so in 8 of 50 others, by 0.47 eV on average (23% of those formation energies) and up to 1.0. A state with fewer than two unpaired electrons had our DFT code's light search for lower electronic states, and its standard one lowered none of 180 such states. In 139 defects, VASP's r²SCAN levels on the same structures differed by 0.02 eV on average (0.8% of the first layer's HSE06 gap).", "notes": ["None of the other charges that were tried gave HSE06 a deep level in that range. This cell can't show a shallow level."], "conventions": "Edges, levels and orbitals count from each functional's own valence edge of GaAs, where that layer comes nearest to the defect. A formation energy has the Fermi level there, and exchanges atoms with H₂ molecules. Atoms keep their numbers in the clean stack. The near atoms' places count from the defect's centre, with z across the layers. Each is at its periodic image nearest that, so a bond may cross the cell's edge. An IAO charge is an atom's charge in our DFT code's intrinsic atomic orbitals.", "band_edges_eV": {"HSE06": {"GaAs": {"valence": 0.0, "conduction": 1.25}, "amorphous Al₂O₃": {"valence": -3.98, "conduction": 1.46}}, "HISS": {"GaAs": {"valence": 0.0, "conduction": 1.62}, "amorphous Al₂O₃": {"valence": -4.57, "conduction": 1.93}}, "TASK": {"GaAs": {"valence": 0.0, "conduction": 1.56}, "amorphous Al₂O₃": {"valence": -3.7, "conduction": 2.42}}, "r²SCAN": {"GaAs": {"valence": 0.0, "conduction": 0.85}, "amorphous Al₂O₃": {"valence": -3.34, "conduction": 1.03}}, "G₀W₀ from HSE06, in the bulk crystal, on HSE06's scale, with no like correction to the defect's levels": {"known_error": "G₀W₀'s edges aren't shown to be better than the hybrids'. It has no vertex terms or vibrations, its gap of Si is 1.41 eV, or 26% over the 1.12 measured at room temperature, and a start from r²SCAN made seven crystals' gaps 6 to 15% narrower.", "GaAs": {"valence": -0.58, "conduction": 0.91}}}, "lowest held charges as the Fermi level rises through the gap of GaAs": {"HSE06": ["+1"], "HISS": ["+1"], "TASK": ["+1"], "r²SCAN": ["+1"]}, "charge_states": [{"charge": "+1", "formation_energy_eV": {"HSE06": -0.63, "HISS": -0.88, "r²SCAN": -0.43}, "in_HSE06": {"net_spin_moment_mu_B": 0, "atoms": [{"atom": "H243", "bonds_angstrom": {"As104": 1.515}, "iao_charge": 0.01}, {"atom": "Al165", "bonds_angstrom": {"O149": 1.773, "O170": 1.801, "O218": 1.816, "O129": 1.828}, "bond_angles_degrees": [90.5, 95.9, 97.7, 116.2, 123.4, 135.5], "iao_charge": 1.34, "iao_charge_in_the_clean_stack": 1.31}, {"atom": "O186", "bonds_angstrom": {"Al140": 1.727, "Al144": 1.73}, "bond_angles_degrees": [147.5], "iao_charge": -0.92, "iao_charge_in_the_clean_stack": -0.9}], "new_bonds_angstrom": {"As104–H243": 1.51}, "broken_bonds_angstrom": {"Al165–O186": 2.44}, "largest_move_of_a_host_atom_angstrom": {"within 5 Å": 0.95, "beyond": 0.18}, "included_correction_for_periodic_images_eV": 0.04, "near_atoms_angstrom": {"H243": [0.0, 0.0, 0.0], "As104": [-1.05, 1.09, -0.09], "H105": [1.58, -2.02, 1.21], "O133": [-0.33, -0.06, 2.84], "Al140": [-1.16, 1.46, 2.28], "Ga89": [0.3, 2.69, -1.4], "Ga96": [-2.81, -0.29, -1.16], "As99": [2.02, -2.3, -0.2], "Ga92": [2.94, -0.19, -1.3], "As83": [1.52, 1.12, -2.79], "As88": [-1.35, -1.69, -2.58], "Al206": [1.3, 0.69, 3.26], "Ga91": [-0.03, -3.34, -1.29], "O168": [-1.53, -2.26, 2.54], "O193": [0.18, 2.27, 3.23], "O238": [2.32, -0.91, 3.09], "As97": [1.96, 3.57, 0.21], "O186": [-2.78, 1.83, 2.74], "O218": [-3.51, -0.58, 3.64], "O149": [-1.65, 0.53, 4.97], "Al144": [-3.94, 3.05, 3.12], "Al165": [-3.41, 0.77, 4.85], "O170": [-3.99, 2.47, 4.93], "O129": [-4.6, 0.1, 6.06]}}, "change of HSE06's formation energy in a cell of twice the area, eV": 0.05, "higher_forms_without_the_electronic_search": {"r²SCAN": [{"eV_higher": 0.35, "net_spin_moment_mu_B": 0, "new_bonds_angstrom": {"As99–Al210": 2.81, "As104–H243": 1.51}, "broken_bonds_angstrom": {"Ga92–As99": 3.58, "Al165–O186": 2.49}}, {"eV_higher": 0.48, "net_spin_moment_mu_B": 0, "new_bonds_angstrom": {"Ga91–H105": 1.92, "As104–H243": 1.52}, "broken_bonds_angstrom": {"Ga91–As99": 3.42, "Al165–O186": 2.44}}, {"eV_higher": 0.68, "net_spin_moment_mu_B": 0, "new_bonds_angstrom": {"As104–H243": 1.51, "O133–Al210": 1.95}, "broken_bonds_angstrom": {"O133–Al140": 2.95, "Al165–O186": 2.76}}, {"eV_higher": 1.24, "net_spin_moment_mu_B": 0, "new_bonds_angstrom": {"As88–H243": 1.54}, "broken_bonds_angstrom": {"As88–Ga96": 3.5}}, {"eV_higher": 1.34, "net_spin_moment_mu_B": 0, "new_bonds_angstrom": {"As88–H243": 1.54}, "broken_bonds_angstrom": {"As88–Ga91": 3.44}}, {"eV_higher": 1.41, "net_spin_moment_mu_B": 0, "new_bonds_angstrom": {"As83–H243": 1.54, "Ga89–H243": 1.85}, "broken_bonds_angstrom": {"As83–Ga89": 3.25}}]}}], "charges_tried_and_not_held": {"HSE06": {"0": "the charge or a change of bonds went elsewhere in the stack"}}, "agreement_of_the_functionals": {"formation_energies_of_one_sign": "1 of 1"}, "run_times": ["r²SCAN relaxation in our DFT code (242 atoms): 146 s on 16 vCPUs (AMD EPYC).", "search of the defect's forms with the learned potential PET-MAD, 2 runs (243 atoms): 288 to 318 s each on 16 vCPUs (Intel Xeon).", "r²SCAN single point with a search for lower states in our DFT code (242 atoms): 100 s on 32 vCPUs (AMD EPYC).", "r²SCAN rough single points on the proposed forms in our DFT code, 2 runs (243 atoms): 225 to 279 s each on 16 vCPUs (AMD EPYC 9755).", "r²SCAN relaxation in our DFT code, 15 runs (242 to 243 atoms): 13 to 27 s each on one H100.", "relaxations with a learned potential, and not DFT, 2 runs (243 atoms): 7 to 11 s each on one shared H100.", "r²SCAN single point with a search for lower states in our DFT code (243 atoms): 14 s on one H100.", "HSE06 relaxation in our DFT code, 2 runs (242 to 484 atoms): 32 to 51 s each on one H200.", "HSE06 single point with a search for lower states in our DFT code (242 atoms): 48 s on one H200.", "HSE06 relaxation in our DFT code, 3 runs (243 to 485 atoms): 19 to 56 s each on one H100.", "HSE06 single point with a search for lower states in our DFT code (243 atoms): 47 s on one H100.", "HISS single point with a search for lower states in our DFT code (243 atoms): 62 s on one H100.", "HISS single point with a search for lower states in our DFT code (242 atoms): 74 s on one H200.", "TASK single point with a search for lower states in our DFT code (243 atoms): 14 s on one H100.", "TASK single point with a search for lower states in our DFT code (242 atoms): 99 s on 32 vCPUs (AMD EPYC)."]}